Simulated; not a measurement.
{"step": "CpH* → (Cp)* + H*", "abbreviations": {"CpH": "cyclopentadiene, C5H6", "Cp": "cyclopentadienyl, C5H5"}, "face": "CsCl-type RuSi(110)", "about": "Part of a network of reactions for the thermal atomic layer deposition of RuSi on itself. The slab was cut from the crystal at rev-vdW-DF2's lattice (a = 2.931 Å), and is 6.3 Å thick, with its lowest 50% of atoms held and Ru and Si outermost. In rev-vdW-DF2 it had the lowest surface energy of 8 endings of 5 low-index faces that aren't polar, each in its smallest cell, at chemical potentials midway between those of the film's equilibria with its two neighbouring solids. In rev-vdW-DF2's tests of this slab with Cl, CO and an adatom, a finer k-mesh than the energies' moved an energy of adsorption by up to 0.03 eV (1.5%), a wider cell (where the site was the same) by 0.02 eV (1.1%), and more held layers by 0.04 eV (2.2%), where the percentages are of those energies' mean size. The film is taken to be this form of the crystal, though it may grow in another, or be amorphous.", "method": "Plane-wave PAW DFT in our DFT code. rev-vdW-DF2 made the structures and vibrations, from starts that learned potentials proposed, and r²SCAN+rVV10, optB88-vdW and RPBE are single points on those structures. optB88-vdW is close kin to rev-vdW-DF2, so their agreement shows little, and RPBE has no dispersion, so it binds large fragments too weakly. A star marks what is adsorbed. Each fragment is alone in its cell on a clean face, where a film that grows is crowded and rough. Energies are electronic, with no zero-point energy unless they say so. The slab is Ru32Si32, with its lowest 32 atoms held, in a cell of 0.97 nm² by 22.5 Å, with a dipole correction. Its k-mesh is 2×2 shifted for structures and 3×3 for energies, which are extrapolated from a Gaussian smearing of 0.2 eV. Each energy had a search for lower electronic states. rev-vdW-DF2's also tested for a magnet, and the other methods have spin only where it found one. Wavenumbers are with the slab held still, so by the reduced mass the stretch of a bond to one of its atoms is too low, by up to about half where that atom is much the lighter. Reactants and products are each at their lowest found, and apart, from runs that aren't among those timed here. Free molecules and solids were relaxed in rev-vdW-DF2 too, in cells and meshes of their own, and each method has one cutoff for them and the slab. Atoms count as bonded within 1.22 times the sum of their covalent radii plus 0.1 Å, and hollows of different stacking aren't told apart.", "search": "The learned potential PET-MAD began 18 scans and 40 guesses with the bonds half made, and refined the lowest, which it also tried at 24 other places. Another learned potential climbed from 32 copies of the lowest tops. DFT tried 4 of the lowest paths, and a lower one may exist. Moves between sites and conformers are taken to be faster than the step. One calculator jumped between all these structures, which is the likely cause of any warning on its trajectory's energy.", "known_errors": ["Against 15 barriers of small molecules on Ru, Rh, Ir and NiAl, derived from measurements (three are those of functionals that match molecular beams, one of them RPBE), the mean absolute error was 0.41 eV (46% of the mean size) in rev-vdW-DF2, 0.50 (55%) in r²SCAN+rVV10, 0.35 (39%) in optB88-vdW and 0.16 (18%) in RPBE. On average rev-vdW-DF2 put the 7 from the gas 0.56 eV (77%) too low, the 5 splittings on the surface 0.29 eV (31%) too low and the 3 recombinations 0.28 eV (22%) too high. In rev-vdW-DF2, 29 differences between them of over 0.2 eV (0.87 on average) were 58% off, and 86% had the right sign. So rev-vdW-DF2 missed our pass mark (0.2 eV and 25%, with differences under 50% off and 85% right in sign). RPBE met it. Trends between faces are barely tested. No measured case had a halogen, a precursor or a large ligand, or was on Mo or a silicide.", "A random 162 steps were searched again on PET-MAD alone, about three times as hard and from another seed. In rev-vdW-DF2 its top was over 0.1 eV lower (about 14% of a typical barrier) in 24, and that much higher in 11. Only 10 of the lower ones were converged saddles that lead to the products, and those were at most 0.5 eV lower.", "As a test of the program alone, VASP made r²SCAN+rVV10 single points on the same structures for 1099 steps of smaller fragments without spin. Its barriers differed from our DFT code's by a mean 0.004 eV (0.6% of their mean size), and by at most 0.03."], "outcome": "The top is a saddle that was converged on DFT's forces, with a negative curvature along its mode. DFT relaxations from its two sides gave the structures before and after it. Those could stop at 0.05 eV/Å, so either may be a shelf and no true minimum.", "top_above_the_reactants_eV": {"rev-vdW-DF2": 1.06, "r²SCAN+rVV10": 1.1, "optB88-vdW": 1.04, "RPBE": 1.0, "range": "0.10 eV, 10% of their mean size (0.06 eV without RPBE)"}, "top_above_the_free_molecule_eV": {"rev-vdW-DF2": -0.35, "r²SCAN+rVV10": -0.42, "optB88-vdW": -0.24, "RPBE": 0.9, "range": "1.32 eV, 276% of their mean size (0.18 eV without RPBE)", "signs": "differ, but only by RPBE's"}, "reaction_energy_eV": {"rev-vdW-DF2": 0.29, "r²SCAN+rVV10": 0.29, "optB88-vdW": 0.3, "RPBE": 0.39, "range": "0.10 eV, 31% of their mean size (0.01 eV without RPBE)", "signs": "agree"}, "rates": {"about": "By transition-state theory, at kT/h over the highest in free energy of the top and the two sides, with no tunnelling, diffusion or count of equivalent paths. Where two fragments meet, a constant is per site, and is to be multiplied by both coverages. The adsorbate's atoms vibrate harmonically on a rigid slab, with imaginary modes and those under 50 cm⁻¹ raised to that, which understates the entropy of what is loosely bound.", "°C": [200, 300, 400], "forward": {"rev-vdW-DF2_zero_point_change_to_the_top_eV": -0.18, "rev-vdW-DF2_prefactor_over_the_top_at_300_°C_per_s": "3.1e+13", "log10_rate_constant_per_s": {"rev-vdW-DF2": [4.0, 5.7, 7.0], "r²SCAN+rVV10": [3.6, 5.4, 6.7], "optB88-vdW": [4.2, 5.9, 7.1], "RPBE": [4.6, 6.2, 7.4], "range": [1.0, 0.8, 0.7], "range_without_RPBE": [0.6, 0.5, 0.4]}}, "backward": {"rev-vdW-DF2_zero_point_change_to_the_top_eV": -0.03, "rev-vdW-DF2_prefactor_over_the_top_at_300_°C_per_s": "2.3e+13", "log10_rate_constant_per_s": {"rev-vdW-DF2": [5.4, 6.8, 7.8], "r²SCAN+rVV10": [5.0, 6.5, 7.6], "optB88-vdW": [5.7, 7.1, 8.0], "RPBE": [7.1, 8.2, 9.0], "range": [2.1, 1.7, 1.4], "range_without_RPBE": [0.7, 0.6, 0.4]}}, "from_the_gas": {"about": "Of an ideal gas that is trapped at every collision, and then either leaves or takes this step, on 15 sites a nm².", "collisions_per_site_and_s_at_10_Pa": [9900.0, 9000.0, 8300.0], "log10_chance_per_collision": {"rev-vdW-DF2": [-0.2, -0.7, -1.1], "r²SCAN+rVV10": [-0.1, -0.3, -0.6], "optB88-vdW": [-1.1, -1.6, -1.9], "RPBE": [-13.2, -11.6, -10.4], "range": [13.1, 11.3, 9.8], "range_without_RPBE": [1.0, 1.3, 1.3]}}}, "in_rev-vdW-DF2": {"apart": {"CpH*": "C to 1 Ru (×4)", "(Cp)*": "C to 1 Ru (×4); C to 1 Si", "H*": "H to 1 Ru"}, "along_the_path": {"before": {"eV_against_the_top_on_the_structures_mesh": -0.41, "parting_C7–H9_Å": 1.1, "bonded": "C to 1 Ru (×2)"}, "top": {"eV_against_the_top_on_the_structures_mesh": 0.0, "parting_C7–H9_Å": 1.65, "bonded": "C to 1 Ru (×2); H to 1 Ru"}, "after": {"eV_against_the_top_on_the_structures_mesh": -0.29, "parting_C7–H9_Å": 2.92, "bonded": "C to 1 Ru (×3); H to 2 Ru and 1 Si"}}, "at_the_top": {"bonds_to_the_slab_Å": {"C1–Ru(s)": [2.29], "H9–Ru(s)": [1.71], "C10–Ru(s)": [2.34]}, "own_bonds_Å": {"C1–C3": 1.45, "C3–C5": 1.38, "C5–C7": 1.44, "C1–C10": 1.48, "C7–C10": 1.45}, "bader_charge_e": -0.3, "bader_charges_e": {"C1": -0.14, "C3": -0.04, "C5": -0.04, "C7": -0.06, "C10": -0.14}, "work_function_eV": {"clean": 5.14, "with_it": 4.45}, "d_band_centre_of_the_bonded_atoms_when_clean_eV": -1.33, "largest_move_of_a_slab_atom_Å": 0.24, "wavenumbers_cm-1": "520i 84 91 123 165 279 309 449 593 601 724 755 793 807 854 882 932 970 1004 1045 1056 1087 1231 1271 1311 1368 1443 1543 3055 3066 3094 3109 3133", "structure_Å": "C1 0.00 0.00 2.19; H2 1.03 0.24 2.48; C3 -1.11 0.72 2.77; H4 -1.11 1.80 2.95; C5 -2.17 -0.13 3.03; H6 -3.15 0.16 3.41; C7 -1.79 -1.46 2.64; H8 -2.26 -2.37 3.02; H9 -2.67 -1.71 1.26; C10 -0.43 -1.41 2.14; H11 0.27 -2.22 2.35; Ru(s) 0.18 0.49 -0.04; Ru(s) -1.45 -1.87 0.09"}}, "notes": ["No barrier was sought between the gas and its adsorbed state."], "run_times": ["a search for a fragment's poses with the learned potential PET-MAD (75 atoms): 416 s on 16 vCPUs (Intel Xeon).", "a search for a step's saddles with the learned potential PET-MAD (75 atoms): 813 s on 16 vCPUs (Intel Xeon).", "rev-vdW-DF2 search for a saddle and its ends in our DFT code, with the learned potential PET-MAD choosing the steps, 2 runs (75 atoms): 262 to 399 s each on 16 vCPUs (AMD EPYC).", "rev-vdW-DF2 relaxation of a slab in our DFT code (64 atoms): 22 s on 16 vCPUs (AMD EPYC).", "rev-vdW-DF2 single point on a slab in our DFT code, with a search for lower electronic states, 3 runs (64 to 75 atoms): 13 to 164 s each on 16 vCPUs (AMD EPYC).", "r²SCAN+rVV10 single point on a slab in our DFT code, with a search for lower electronic states, 2 runs (64 to 75 atoms): 57 to 158 s each on 16 vCPUs (AMD EPYC, Intel Xeon).", "optB88-vdW single point on a slab in our DFT code, with a search for lower electronic states, 2 runs (64 to 75 atoms): 25 to 46 s each on 16 vCPUs (AMD EPYC, Intel Xeon).", "RPBE single point on a slab in our DFT code, with a search for lower electronic states, 2 runs (64 to 75 atoms): 15 to 22 s each on 16 vCPUs (AMD EPYC).", "searches for saddles and their ends with a learned potential, and not DFT (75 atoms): 19 s on one shared H100.", "rev-vdW-DF2 force constants of an adsorbate by finite differences in our DFT code, 2 runs (75 atoms): 234 to 345 s each on 16 vCPUs (AMD EPYC)."]}